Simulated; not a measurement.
{"formula": "Cu2ZnSnS4", "space_group": "Pmn2_1", "property": "dielectric response", "method": {"name": "r²SCAN perturbation theory, at 0 K", "program": "dft"}, "notes": ["In our tests on crystals that have gaps under 1.5 eV and no Pb or Bi, the electronic permittivity was up to 40% off.", "Our six compounds of Cu had electronic permittivities 15 to 38% too high.", "The indices and the reflectance, at normal incidence, hold well below the gap and above the vibrations, and the polarisability is by Clausius and Mossotti's relation. A single permittivity is a mean over directions, and the single index and the reflectance follow from the mean electronic permittivity. The principal indices are listed lowest first, and the birefringence is their spread.", "Tensors have x along a and y in the plane of a and b, and a Born tensor is that of the atom at its site's listed position, with a row for each direction of the field. An element's sites are numbered in the structure's order.", "The listed frequencies are harmonic, at Γ and transverse, with each degenerate set given once. Stability away from Γ wasn't calculated.", "The static permittivity is for a cell that keeps its shape, so it leaves out any part from a piezoelectric strain.", "The values leave out spin–orbit coupling.", "The remaining notes are on the crystal's structure and ground state.", "A real form can lie above another if it is made at high pressure or temperature. DFT can also misrank two forms, as r²SCAN puts rutile above anatase, and hcp Co above bcc.", "r²SCAN puts Cu's and Ag's filled d levels too high, so such a compound's gap is typically 0.6 to 1.1 eV too narrow, and can close."], "caution": "Some of these results are doubtful; see the notes after them.", "structure": {"cell": {"a": 7.607, "b": 6.615, "c": 6.304}, "sites": [["Cu", "4b", 0.2508, 0.1683, 0], ["Zn", "2a", 0, 0.3341, 0.4953], ["Sn", "2a", 0, 0.664, 0.9957], ["S", "2a", 0, 0.3177, 0.867], ["S", "2a", 0, 0.671, 0.383], ["S", "4b", 0.2432, 0.1554, 0.3628]], "relaxed_in": "r²SCAN", "starting_structure": "a calculated one from the Materials Project"}, "values": {"static_permittivity": 11.1, "electronic_permittivity": 8.8, "ionic_permittivity": 2.32, "refractive_index": 2.97, "principal_refractive_indices": [2.878, 2.968, 3.052], "birefringence": 0.175, "reflectance_below_the_gap": 0.246, "electronic_polarisability_Å3_per_formula_unit": 27.4, "static_permittivity_tensor": [[11.0, 0, 0], [0, 10.5, 0], [0, 0, 11.9]], "electronic_permittivity_tensor": [[8.28, 0, 0], [0, 8.81, 0], [0, 0, 9.32]], "born_charges_e": [{"site": "Cu", "mean": 0.71, "tensor": [[0.68, -0.18, -0.21], [0.13, 0.69, -0.04], [0.19, 0.22, 0.75]]}, {"site": "Zn", "mean": 2.06, "tensor": [[2.21, 0, 0], [0, 1.82, 0.28], [0, -0.26, 2.15]]}, {"site": "Sn", "mean": 3.06, "tensor": [[3.03, 0, 0], [0, 2.86, -0.02], [0, -0.04, 3.29]]}, {"site": "S1", "mean": -1.71, "tensor": [[-0.9, 0, 0], [0, -1.97, -0.8], [0, -0.41, -2.26]]}, {"site": "S2", "mean": -1.59, "tensor": [[-0.9, 0, 0], [0, -1.63, 0.34], [0, 0.71, -2.24]]}, {"site": "S3", "mean": -1.62, "tensor": [[-2.4, 0, 0.02], [-0.11, -1.23, -0.26], [-0.12, -0.17, -1.22]]}], "infrared_active_frequencies_cm-1": [65, 73, 81, 83, 85, 89, 97, 100, 102, 105, 132, 140, 150, 154, 156, 158, 231, 244, 260, 267, 272, 276, 282, 291, 299, 299, 300, 302, 314, 327, 329, 340, 343, 348, 357], "permittivity_that_each_adds": [0.0, 0.07, 0.03, 0.0, 0.0, 0.0, 0.01, 0.0, 0.0, 0.0, 0.01, 0.01, 0.0, 0.0, 0.01, 0.0, 0.37, 0.5, 0.14, 0.02, 0.08, 0.11, 0.04, 0.18, 0.0, 0.04, 0.18, 0.05, 0.0, 0.02, 0.18, 0.02, 0.02, 0.14, 0.06], "other_optical_frequencies_cm-1": [56, 58, 79, 94, 145, 235, 262, 272, 291, 329], "highest_polar_longitudinal_frequency_cm-1": 362}, "measured": ["Measured on ZnCu2SnS4 (I-4): electronic permittivity 7.2 (room-temperature ellipsometry).", "Measured on ZnCu2SnS4 (I-4): electronic permittivity 7 (room-temperature ellipsometry).", "Measured on ZnCu2SnS4 (I-4): highest zone-centre phonon 352 cm⁻¹ (single crystal, polarised Raman scattering).", "Measured on Cu2ZnSnS4 (I-4): refractive index 2.694 (at 1549.8 nm, 300 K, spectroscopic ellipsometry).", "Measured on Cu2ZnSnS4 (I-4): refractive index 2.817 (at 590.4 nm, 300 K, spectroscopic ellipsometry).", "Measured on Cu2ZnSnS4 (I-4): refractive index 1.912 (at 193.7 nm, 300 K, spectroscopic ellipsometry)."], "ground_state": {"method": "r²SCAN", "program": "dft", "energy_above_hull_meV_per_atom": 10, "magnetic_order": "none"}, "notes_on_the_results": {"notes": ["The k-mesh may be coarse for the vibrations. It wasn't refined further, since a small error in their forces would change the static permittivity by under 4%.", "The least direct gap is only 0.39 eV in r²SCAN, whose gaps are usually too narrow, so the electronic permittivity and the figures that follow from it may be too large. In our tests r²SCAN's ε∞ was 7% above measurement in GaAs, but 29% in Cu₂O, whose band edge has d states.", "Of the 2.32 that the ions add to the mean permittivity, 0.50 comes from the vibration at 244 cm⁻¹ (kinetic energy 75% S and 16% Cu) and 0.37 from that at 231 cm⁻¹ (73% S and 23% Cu). The polar vibrations' mean frequency, weighted by what each adds and taken over inverse squares, is 243 cm⁻¹. That leaves out those under 81 cm⁻¹, which together add only 0.07.", "The lowest optical vibration's kinetic energy is 45% Sn, 24% Zn, 21% S and 10% Cu, and the highest one's 85% S and 13% Sn.", "The remaining notes are on the crystal's structure and ground state.", "Another structure of this formula, a measured one (COD 4328658) in space group I-4, lies 8 meV per atom below the crystal."], "on_the_method": {"known_error": "In our tests against measurements, in r²SCAN, electronic permittivities over 5, in transition metals' compounds, were typically 16% too high (12 crystals), and static ones under 20 in those compounds were 13% off (10, mostly measured at room temperature)."}}, "run_times": {"this_property": ["r²SCAN DFPT Γ-point phonons, permittivity and Born charges with their ground state (16 atoms, 120 k-points, further k-points of its own for the field's response): 3.6 min on 16 vCPUs (AMD EPYC)."]}}